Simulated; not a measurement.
{"series": "Ions by the loss of H from MH(PF3)3, in the gas", "what_changes": "the central atom, M", "about": "These values are gathered from the members' own records, and the series may have further members that aren't given here. A pair of members is compared in the methods that have both. The methods disagree on it if two put it in opposite orders, each by more than any stated margin, and it's otherwise too close to tell if one is within that margin. Signs are counted likewise. A percentage is null where the mean size is within the margin. Agreement between methods doesn't show that they're right.", "quantities": [{"quantity": "the threshold at 0 K of dissociative attachment, with the electron on what is lost, in eV", "methods_and_checks": ["A threshold is the least energy that an electron has to bring for the parts at rest, with no barrier or resonance calculated, and a negative one means that the step gives out energy. Single points in PySCF, in a triple-zeta basis with diffuse functions (quadruple zeta for CCSD(T)), on ωB97X-D3(BJ) structures, with a shared spin–orbit shift and, unless the value is vertical, zero-point energy. A member may never have been made. Each ion has the lowest form that any start reached. Other isomers weren't searched for, and may lie lower. Thresholds of attachment aren't checked against measurements."], "members": [{"member": "e⁻ + RuH(PF3)3 → Ru(PF3)3 + H⁻", "note": "The triplet of Ru(PF3)3 lies too close to its singlet to be sure of its spin.", "ωB97M-V": 2.09, "PBE0-D3(BJ)": 2.18, "r²SCAN-D4": 2.13, "B2GP-PLYP-D3(BJ)": 2.08}, {"member": "e⁻ + RhH(PF3)3 → Rh(PF3)3 + H⁻", "ωB97M-V": 2.41, "PBE0-D3(BJ)": 2.47, "r²SCAN-D4": 2.41, "B2GP-PLYP-D3(BJ)": 2.64}, {"member": "e⁻ + IrH(PF3)3 → Ir(PF3)3 + H⁻", "ωB97M-V": 2.77, "PBE0-D3(BJ)": 2.82, "r²SCAN-D4": 2.73, "B2GP-PLYP-D3(BJ)": 2.95}], "agreement": {"margin": 0.05, "all methods": {"on_each_member's_sign": {"agree": 3, "disagree": 0}, "on_each_pair's_order": {"agree": 3, "disagree": 0}}, "PBE0-D3(BJ) against ωB97M-V": {"on_each_member's_sign": {"agree": 3, "disagree": 0}, "on_each_pair's_order": {"agree": 3, "disagree": 0}, "mean_difference": 0.0667, "mean_absolute_difference_as_percent_of_the_mean_size": 2.8, "mean_absolute_difference_in_changes_between_members_as_percent_of_their_mean_size": 5.9}, "r²SCAN-D4 against ωB97M-V": {"on_each_member's_sign": {"agree": 3, "disagree": 0}, "on_each_pair's_order": {"agree": 3, "disagree": 0}, "mean_difference": 0.0, "mean_absolute_difference_as_percent_of_the_mean_size": 1.1, "mean_absolute_difference_in_changes_between_members_as_percent_of_their_mean_size": 11.8}, "B2GP-PLYP-D3(BJ) against ωB97M-V": {"on_each_member's_sign": {"agree": 3, "disagree": 0}, "on_each_pair's_order": {"agree": 3, "disagree": 0}, "mean_difference": 0.133, "mean_absolute_difference_as_percent_of_the_mean_size": 5.8, "mean_absolute_difference_in_changes_between_members_as_percent_of_their_mean_size": 35.3}}}, {"quantity": "the threshold at 0 K of dissociative ionisation, in eV", "methods_and_checks": ["A threshold is the least energy that an electron has to bring for the parts at rest, with no barrier or resonance calculated, and a negative one means that the step gives out energy. Single points in PySCF, in a triple-zeta basis with diffuse functions (quadruple zeta for CCSD(T)), on ωB97X-D3(BJ) structures, with a shared spin–orbit shift and, unless the value is vertical, zero-point energy. A member may never have been made. Each ion has the lowest form that any start reached. Other isomers weren't searched for, and may lie lower. The check that follows covers only the members that are marked as within it. On 16 measured thresholds of dissociative ionisation (of halomethanes, three hydrides and three carbonyls), ωB97M-V is off by a mean of 0.25 eV (2.1%), which passes the limit of 3% that was set beforehand, as do its trends."], "members": [{"member": "e⁻ + RuH(PF3)3 → Ru(PF3)3⁺ + H + 2 e⁻", "ωB97M-V": 10.09, "PBE0-D3(BJ)": 10.06, "r²SCAN-D4": 10.19, "B2GP-PLYP-D3(BJ)": 10.25}, {"member": "e⁻ + RhH(PF3)3 → Rh(PF3)3⁺ + H + 2 e⁻", "ωB97M-V": 10.48, "PBE0-D3(BJ)": 10.41, "r²SCAN-D4": 10.47, "B2GP-PLYP-D3(BJ)": 10.56}, {"member": "e⁻ + IrH(PF3)3 → Ir(PF3)3⁺ + H + 2 e⁻", "ωB97M-V": 10.95, "PBE0-D3(BJ)": 10.87, "r²SCAN-D4": 10.91, "B2GP-PLYP-D3(BJ)": 10.93}], "agreement": {"margin": 0.05, "all methods": {"on_each_member's_sign": {"agree": 3, "disagree": 0}, "on_each_pair's_order": {"agree": 3, "disagree": 0}}, "PBE0-D3(BJ) against ωB97M-V": {"on_each_member's_sign": {"agree": 3, "disagree": 0}, "on_each_pair's_order": {"agree": 3, "disagree": 0}, "mean_difference": -0.06, "mean_absolute_difference_as_percent_of_the_mean_size": 0.6, "mean_absolute_difference_in_changes_between_members_as_percent_of_their_mean_size": 5.8}, "r²SCAN-D4 against ωB97M-V": {"on_each_member's_sign": {"agree": 3, "disagree": 0}, "on_each_pair's_order": {"agree": 3, "disagree": 0}, "mean_difference": 0.0167, "mean_absolute_difference_as_percent_of_the_mean_size": 0.5, "mean_absolute_difference_in_changes_between_members_as_percent_of_their_mean_size": 16.3}, "B2GP-PLYP-D3(BJ) against ωB97M-V": {"on_each_member's_sign": {"agree": 3, "disagree": 0}, "on_each_pair's_order": {"agree": 3, "disagree": 0}, "mean_difference": 0.0733, "mean_absolute_difference_as_percent_of_the_mean_size": 0.8, "mean_absolute_difference_in_changes_between_members_as_percent_of_their_mean_size": 20.9}}}, {"quantity": "the threshold at 0 K of dissociative attachment, with the electron on what remains, in eV", "methods_and_checks": ["A threshold is the least energy that an electron has to bring for the parts at rest, with no barrier or resonance calculated, and a negative one means that the step gives out energy. Single points in PySCF, in a triple-zeta basis with diffuse functions (quadruple zeta for CCSD(T)), on ωB97X-D3(BJ) structures, with a shared spin–orbit shift and, unless the value is vertical, zero-point energy. A member may never have been made. Each ion has the lowest form that any start reached. Other isomers weren't searched for, and may lie lower. Thresholds of attachment aren't checked against measurements."], "members": [{"member": "e⁻ + RuH(PF3)3 → Ru(PF3)3⁻ + H", "ωB97M-V": 0.31, "PBE0-D3(BJ)": 0.22, "r²SCAN-D4": 0.23, "B2GP-PLYP-D3(BJ)": -0.06}, {"member": "e⁻ + RhH(PF3)3 → Rh(PF3)3⁻ + H", "ωB97M-V": 0.02, "PBE0-D3(BJ)": -0.07, "r²SCAN-D4": -0.09, "B2GP-PLYP-D3(BJ)": -0.34}, {"member": "e⁻ + IrH(PF3)3 → Ir(PF3)3⁻ + H", "ωB97M-V": 0.28, "PBE0-D3(BJ)": 0.17, "r²SCAN-D4": 0.17, "B2GP-PLYP-D3(BJ)": 0.04}], "agreement": {"margin": 0.05, "all methods": {"on_each_member's_sign": {"agree": 0, "disagree": 1, "too_close_to_tell": 2}, "on_each_pair's_order": {"agree": 2, "disagree": 1}}, "PBE0-D3(BJ) against ωB97M-V": {"on_each_member's_sign": {"agree": 2, "disagree": 0, "too_close_to_tell": 1}, "on_each_pair's_order": {"agree": 2, "disagree": 0, "too_close_to_tell": 1}, "mean_difference": -0.0967, "mean_absolute_difference_as_percent_of_the_mean_size": 47.5, "mean_absolute_difference_in_changes_between_members_as_percent_of_their_mean_size": 6.9}, "r²SCAN-D4 against ωB97M-V": {"on_each_member's_sign": {"agree": 2, "disagree": 0, "too_close_to_tell": 1}, "on_each_pair's_order": {"agree": 2, "disagree": 0, "too_close_to_tell": 1}, "mean_difference": -0.1, "mean_absolute_difference_as_percent_of_the_mean_size": 49.2, "mean_absolute_difference_in_changes_between_members_as_percent_of_their_mean_size": 10.3}, "B2GP-PLYP-D3(BJ) against ωB97M-V": {"on_each_member's_sign": {"agree": 0, "disagree": 1, "too_close_to_tell": 2}, "on_each_pair's_order": {"agree": 2, "disagree": 0, "too_close_to_tell": 1}, "mean_difference": -0.323, "mean_absolute_difference_as_percent_of_the_mean_size": 159.0, "mean_absolute_difference_in_changes_between_members_as_percent_of_their_mean_size": 44.8}}}]}